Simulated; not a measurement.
{"formula": "Mg2ZnO3", "space_group": "P-3m1", "property": "relaxed structure and formation energy", "method": {"name": "r²SCAN", "program": "dft", "known_error": "On oxides and halides in our tests, it missed measured formation enthalpies by 0.07 eV per atom and volumes by 1% on average. Its competing phases and elements may have used one too. Put on one zero, their energies agreed within 0.13 meV per atom in nine of ten, but about one magnetic run in fifty ended in another state."}, "notes": ["A learned potential took the relaxation's first steps, and DFT finished it. No distortion of lower symmetry was looked for, except any that an order of spins or orbitals brings, so the crystal may be unstable against one.", "The hull is built from a list of measured and predicted phases of these elements, in the same method. Most of those were relaxed by a learned potential and then loosely by DFT, which in a few left the potential's cell as it was.", "A label such as O1 counts that element's sites, in the structure's order.", "The formation energy is relative to hcp Mg, hcp Zn and O₂ molecules.", "The relaxed crystal is itself among the listed phases, one from the Materials Project.", "The gap in r²SCAN is typically 20 to 30% too narrow, by our tests."], "caution": "Some of these results are doubtful; see the notes after them.", "structure": {"cell": {"a": 2.991, "c": 7.307}, "sites": [["Mg", "2d", "1/3", "2/3", 0.3341], ["Zn", "1a", 0, 0, 0], ["O", "1b", 0, 0, 0.5], ["O", "2d", "1/3", "2/3", 0.8283]], "relaxed_in": "r²SCAN", "before_relaxation": {"source": "a calculated one from the Materials Project", "space_group": "P-3m1", "cell": {"a": 3.033, "c": 7.403}, "sites": [["Mg", "2d", "1/3", "2/3", 0.3342], ["Zn", "1a", 0, 0, 0], ["O", "1b", 0, 0, 0.5], ["O", "2d", "1/3", "2/3", 0.8274]]}}, "values": {"formation_energy_eV_per_atom": -2.493, "energy_above_hull_meV_per_atom": 34, "cohesive_energy_eV_per_atom": 4.73, "band_gap_eV": 3.9, "gap_is_direct": false, "least_direct_gap_eV": 3.98, "density_g_per_cm3": 4.75, "volume_Å3_per_atom": 9.44, "magnetic_order": "none", "dimensions_of_bonding": 3, "is_polar": false, "nearest_neighbours_Å": {"Mg–O": 2.1, "Zn–O": 2.13}, "neighbours": {"Mg": "6 O (3 at 2.10 and 3 at 2.11 Å) [MgO₆ octahedron]", "Zn": "6 O at 2.13 Å [ZnO₆ octahedron]", "O1": "6 Mg at 2.11 Å", "O2": "3 Mg at 2.10 Å and 3 Zn at 2.13 Å"}, "shortest_distances_of_other_pairs_Å": {"Mg–Mg": 2.98, "Mg–Zn": 2.99, "Zn–Zn": 2.99}, "lowest_mixture_of_other_formulas": [{"formula": "MgO", "space_group": "Fm-3m", "share_of_atoms": 0.667, "formation_energy_eV_per_atom": -2.973, "structure_is_from": "the Materials Project"}, {"formula": "ZnO", "space_group": "P6_3mc", "share_of_atoms": 0.333, "formation_energy_eV_per_atom": -1.636, "structure_is_from": "the Materials Project"}], "energy_above_that_mixture_meV_per_atom": 34}, "notes_on_the_results": {"notes": ["Through its 6 O, Mg shares edges with 9 Mg and 3 Zn, and corners with 3 Mg (Mg–O–Mg 180°) and 3 Zn. Through its 6 O, Zn shares edges with 6 Mg and 6 Zn, and corners with 6 Mg.", "Learned potentials relaxed some other structures of this formula and put them higher, and DFT didn't calculate them, so one may still be lower. The nearest is in space group Cmc2_1, and is estimated to lie about 40 meV per atom higher.", "No moments survive from a start with parallel spins.", "The band gap is indirect, from A to Γ. The least direct gap lies at Γ."]}, "run_times": {"relaxation_and_ground_state": ["The learned potential PET-MAD, first guess at the structure, which DFT may not use (6 atoms): 12 s on 4 vCPUs (Intel Xeon).", "r²SCAN single point, 2 runs (6 atoms): 4 s (735 k-points) and 5 s (243 k-points, spin-polarised) on 4 vCPUs.", "r²SCAN relaxation (6 atoms, 243 k-points, 5 steps): 5 s on 4 vCPUs (AMD EPYC 9R45).", "r²SCAN single point with band energies, 3 runs (6 atoms, 243 k-points): from 4 s (bands at 7 k-points) to 5 s (bands at 13 k-points) on 4 vCPUs, summing to 14 s.", "Together these used 2.7 vCPU-minutes."]}}